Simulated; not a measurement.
{"formula": "CsErZnSe3", "space_group": "Cmcm", "property": "phonon spectrum", "method": {"name": "harmonic phonons by finite displacements in r²SCAN+rVV10", "program": "Our DFT code for the forces and phonopy 4.13 for the interpolation, with our own scripts for the force constants and sums", "known_error": "In our tests of r²SCAN on insulators without moments, the highest optical frequency at Γ, without any longitudinal shift, was typically 1.3% from the measured one (91 crystals) and the entropy at 298 K 1.2% (62), with nine in ten within about 6 and 4%, but one soft polar mode was 30% too low."}, "notes": ["The force constants are from frozen waves at 12 distinct wavevectors, on a superlattice that is at least 16 Å across.", "The LO–TO splitting is from Born charges and ε∞ found by perturbation theory in our DFT code with r²SCAN.", "The optical frequencies at Γ are without the shift of the longitudinal modes.", "The sums over the modes are given whether or not the crystal survives to each temperature, and leave out anharmonicity and thermal expansion.", "The sums also lack the part of the 4f electrons that are held in the core.", "An instability between the calculated wavevectors could be missed, as could a weak one to a uniform strain.", "The Debye temperature is that of a Debye spectrum with the same mean frequency, and can lie far from the usual one, which rests on the sound waves.", "The dispersion's lines are in the reciprocal axes of the conventional cell, and run from Γ up to the wave that doubles the primitive cell. A point with * is interpolated, which is least sure for the lowest branches, and can make a real mode imaginary. At ζ = 0 the longitudinal modes have their shift for that direction.", "Wavevectors q are in the reciprocal axes of the conventional cell. After ≡ comes the shortest equivalent one.", "Our tests of these vibrations against measurement had no crystal with a partly filled 4f shell in the core.", "The remaining notes are on the crystal's structure and ground state.", "Er is calculated as trivalent, with its 4f electrons held in the core, so their moment and levels are left out. Its PAW file is pslibrary's, regenerated with an added f projector that was set by agreement with VASP.", "The gap in r²SCAN+rVV10 is usually too narrow, but the 4f levels that are left out, above all Pr's and Tb's, can really lie inside a wide gap, and make the real one narrower still."], "structure": {"cell": {"a": 4.092, "b": 15.799, "c": 10.8}, "sites": [["Cs", "4c", 0, 0.2587, 0.25], ["Er", "4a", 0, 0, 0], ["Zn", "4c", 0, 0.5407, 0.25], ["Se", "4c", 0, 0.946, 0.25], ["Se", "8f", 0, 0.3817, 0.5564]], "relaxed_in": "r²SCAN+rVV10", "starting_structure": "a measured one from the Crystallography Open Database"}, "values": {"has_imaginary_modes": false, "highest_frequency_cm-1": 247, "optical_frequencies_at_gamma_cm-1": [38, 47, 52, 52, 53, 57, 63, 76, 77, 81, 83, 84, 87, 97, 111, 128, 128, 129, 131, 148, 149, 158, 159, 160, 168, 171, 172, 173, 190, 199, 222, 235, 236], "highest_longitudinal_frequency_at_gamma_cm-1": 247, "frequencies_at_zone_boundary_cm-1": {"q = (1, 0, 0) ≡ (0, 1, 0)": [21, 27, 33, 42, 42, 50, 50, 52, 58, 64, 68, 75, 80, 83, 85, 88, 97, 114, 128, 128, 129, 131, 148, 150, 158, 160, 161, 168, 171, 175, 175, 190, 199, 232, 232, 239], "q = (0, 0, 1/2)": [23, 23, 30, 30, 47, 47, 56, 56, 67, 67, 72, 72, 80, 80, 82, 82, 106, 106, 128, 128, 130, 130, 151, 151, 158, 158, 168, 168, 171, 171, 196, 196, 209, 209, 243, 243], "q = (1, 0, 1/2) ≡ (0, 1, 1/2)": [31, 31, 40, 40, 50, 50, 53, 53, 60, 60, 71, 71, 80, 80, 81, 81, 107, 107, 128, 128, 130, 130, 151, 151, 159, 159, 165, 165, 173, 173, 191, 191, 211, 211, 240, 240], "q = (1/2, 1/2, 0)": [41, 42, 51, 59, 61, 62, 69, 69, 70, 73, 77, 80, 92, 95, 105, 106, 111, 111, 130, 138, 145, 146, 150, 154, 161, 166, 167, 169, 170, 173, 186, 188, 188, 195, 228, 236], "q = (1/2, 1/2, 1/2)": [42, 42, 56, 56, 64, 64, 69, 69, 77, 77, 82, 82, 83, 83, 107, 107, 111, 111, 133, 133, 147, 147, 154, 154, 157, 157, 170, 170, 175, 175, 188, 188, 190, 190, 232, 232]}, "dispersion_cm-1": {"(ζ, 0, 0)": {"ζ = 0": [0, 0, 0, 38, 47, 52, 52, 53, 57, 63, 76, 77, 81, 83, 84, 87, 97, 111, 128, 128, 131, 148, 149, 152, 158, 159, 168, 171, 172, 173, 190, 199, 200, 222, 235, 236], "ζ = 1/2": [41, 41, 53, 59, 59, 63, 67, 70, 70, 73, 78, 80, 92, 95, 105, 107, 110, 111, 130, 138, 145, 147, 150, 154, 161, 166, 167, 169, 170, 173, 186, 188, 188, 195, 228, 236], "ζ = 1": [21, 27, 33, 42, 42, 50, 50, 52, 58, 64, 68, 75, 80, 83, 85, 88, 97, 114, 128, 128, 129, 131, 148, 150, 158, 160, 161, 168, 171, 175, 175, 190, 199, 232, 232, 239]}, "(0, ζ, 0)": {"ζ = 0": [0, 0, 0, 38, 47, 52, 52, 53, 57, 63, 77, 79, 81, 83, 87, 94, 97, 111, 128, 128, 129, 131, 148, 149, 158, 159, 159, 168, 171, 172, 180, 190, 199, 232, 235, 236], "ζ = 1/2": [14, 18, 27, 35, 47, 48, 52, 54, 54, 66, 72, 76, 83, 83, 88, 88, 97, 112, 128, 128, 129, 131, 148, 150, 158, 159, 160, 168, 171, 173, 178, 190, 199, 232, 234, 238], "ζ = 1": [21, 27, 33, 42, 42, 50, 50, 52, 58, 64, 68, 75, 80, 83, 85, 88, 97, 114, 128, 128, 129, 131, 148, 150, 158, 160, 161, 168, 171, 175, 175, 190, 199, 232, 232, 239]}, "(0, 0, ζ)": {"ζ = 0": [0, 0, 0, 38, 47, 52, 52, 53, 57, 64, 76, 77, 81, 83, 84, 87, 106, 111, 128, 128, 129, 131, 148, 158, 159, 159, 159, 168, 172, 173, 190, 199, 201, 222, 236, 247], "ζ = 1/4*": [11, 16, 28, 36, 41, 52, 53, 54, 57, 67, 75, 78, 81, 82, 82, 84, 105, 108, 128, 128, 129, 130, 149, 155, 158, 159, 164, 169, 171, 172, 192, 199, 202, 217, 239, 246], "ζ = 1/2": [23, 23, 30, 30, 47, 47, 56, 56, 67, 67, 72, 72, 80, 80, 82, 82, 106, 106, 128, 128, 130, 130, 151, 151, 158, 158, 168, 168, 171, 171, 196, 196, 209, 209, 243, 243]}}, "density_of_states": {"bin_width_cm-1": 20, "percent_of_modes": [0, 4, 13, 17, 9, 7, 6, 15, 12, 8, 2, 5, 0]}, "mean_frequency_cm-1": 121, "mean_frequency_by_element_cm-1": {"Cs": 58, "Er": 101, "Zn": 144, "Se": 141}, "debye_temperature_of_the_mean_frequency_K": 233, "widest_gap_cm-1": 14, "branch_groups": [{"branches": 18, "range_cm-1": [0, 114], "kinetic_energy_percent": {"Cs": 33, "Se": 27, "Er": 24, "Zn": 16}}, {"branches": 18, "range_cm-1": [128, 247], "kinetic_energy_percent": {"Se": 73, "Zn": 18}}], "zero_point_energy_meV_per_atom": 22.5, "vibrational_free_energy_meV_per_atom": {"50 K": 21, "100 K": 15, "200 K": -12, "298 K": -50, "600 K": -212, "1000 K": -486}, "vibrational_entropy_J_per_K_mol_atoms": {"50 K": 7.2, "100 K": 17.8, "200 K": 32.7, "298 K": 42.1, "600 K": 59.2, "1000 K": 71.9}, "isochoric_heat_capacity_J_per_K_mol_atoms": {"50 K": 11.3, "100 K": 19.1, "200 K": 23.1, "298 K": 24.1, "600 K": 24.7, "1000 K": 24.9}, "isochoric_specific_heat_at_298_K_J_per_g_K": 0.24, "mean_on_site_force_constant_N_per_m": {"Cs": 29, "Er": 122, "Zn": 97, "Se": 104}, "rms_displacement_along_one_axis_at_298_K_Å": {"Cs": 0.146, "Er": 0.101, "Zn": 0.115, "Se": 0.103}, "rms_displacement_along_one_axis_at_0_K_Å": {"Cs": 0.049, "Er": 0.036, "Zn": 0.048, "Se": 0.043}, "rms_displacement_by_axis_at_298_K_Å": {"Cs": {"a": 0.131, "b": 0.128, "c": 0.174}, "Er": {"a": 0.09, "b": 0.119, "c": 0.09}, "Zn": {"a": 0.113, "b": 0.13, "c": 0.099}, "Se": {"a": 0.1, "b": 0.11, "c": 0.099}}}, "ground_state": {"method": "r²SCAN+rVV10", "program": "our DFT code", "energy_above_hull_meV_per_atom": 0, "magnetic_order_without_4f_moments": "none"}, "notes_on_the_results": {"notes": ["The zone's boundary is listed only where a wave doubles the cell. The softest mode there has 45% of its kinetic energy on Se, 40% on Er and 13% on Zn, and moves the atoms mostly along c."]}, "run_times": {"this_property": ["Our DFT code, r²SCAN+rVV10 single point (12 atoms, 96 k-points): 65 s on 4 vCPUs (Intel Xeon).", "Our DFT code, r²SCAN+rVV10 single point, 114 runs: from 17 s (12 atoms, 96 k-points) to 5.7 min (48 atoms, 24 k-points) on 16 vCPUs, summing to 3.4 h.", "Our DFT code, r²SCAN DFPT permittivity and Born charges with their ground state (12 atoms, 81 k-points, 768-point k-mesh for the field's response in a reduced basis): 7.6 min on 16 vCPUs (Intel Xeon).", "phonopy, phonon spectrum and thermal properties from given force constants (12 atoms): 3 s on 4 vCPUs (AMD EPYC).", "phonopy, phonon density of states from given force constants (12 atoms): 3 s on 4 vCPUs (AMD EPYC).", "phonopy, phonon dispersion from given force constants (12 atoms): 2 s on 4 vCPUs (AMD EPYC).", "Together these used 57 vCPU-hours."]}}